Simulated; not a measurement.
{"formula": "SrCaP2", "space_group": "P-62m", "property": "point defect", "of": {"defect": "Ca vacancy"}, "method": {"name": "HSE06 supercell at one k-point, with the atoms held where r²SCAN+rVV10 left them after a search in PBEsol, and corrected for its size", "program": "VASP 6.6.1, with our DFT code for the band gap and the permittivities, and pydefect 0.10.1 for the correction"}, "notes": ["Charges from +2 to −2 were calculated, in a supercell of 48 atoms whose images lie 9.8 Å apart. There, at one mean-value k-point, away from Γ, VASP relaxed eleven defect structures with PBEsol, and then, with r²SCAN+rVV10, the best at each charge that the defect held. A relaxation stops, often at its first step in the second functional, once it is predicted to gain under 4 meV more in the first or 8 meV in the second, and that gain is counted. One that runs out of steps may have up to 50 meV left. The size correction (after Kumagai and Oba) uses a static permittivity of 9.7 to 14.4 by axis.", "Each charge's spin was chosen at a k-point that splits degenerate levels, and in PBEsol unless another came close there, so a higher one may be the true one."], "caution": "Some of these results are doubtful; see the notes after them.", "values": {"host_band_gap_eV": 1.14, "stable_charges": null, "transition_levels": [{"charges": "0/-2", "above_valence_band_eV": null, "below_conduction_band_eV": null}]}, "structure": {"cell": {"a": 7.794, "c": 5.924}, "sites": [["Sr", "3f", 0.3618, 0, 0], ["Ca", "3g", 0.6927, 0, 0.5], ["P", "2e", 0, 0, 0.194], ["P", "4h", "1/3", "2/3", 0.3093]], "relaxed_in": "r²SCAN+rVV10", "starting_structure": "a calculated one, made by putting other elements into a structure from the Materials Project or the Crystallography Open Database and relaxing it with the learned potential PET-OMat"}, "ground_state": {"method": "r²SCAN+rVV10", "program": "our DFT code", "energy_above_hull_meV_per_atom": 0, "magnetic_order": "none"}, "notes_on_the_results": {"notes": ["VASP then ran HSE06 on two of the defect's structures and on the perfect cell, with the atoms held. Those are the states that were stable in r²SCAN or might become so, and the hybrid hasn't tested any other charge. The valence-band top is the perfect cell's highest level, moved by r²SCAN's step from its k-point to the true top, and the gap of 1.1 eV is HSE06's by our DFT code.", "The study in r²SCAN has these doubts. At a charge of −2, but for the move of the conduction-band bottom to HSE06's, electrons are bound hardly more deeply than in the perfect crystal, if at all, and may lie on the host. So that charge isn't counted. A separate search, for the crystal's doping limits, found this defect lower, with a formation energy at the valence-band top of 2.42 eV at a charge of −1. So which charges are stable isn't settled, nor is any level or energy that this undercuts. Two or more of the vacancy's holes can bond the anions around it in many ways, and the search began from few of those. In our tests on cations' vacancies a wider one lowered some states by over 1 eV, and changed the stable charges of 25 of 38, mostly by adding a positive one low in the gap. So at the charges that hold that many holes the energy may be too high, and a stable charge or a level may be missing or wrong. Whether a charge more positive than −1 is stable isn't known, since that turns on an energy that this method can't give. Whether a charge more negative than −1 is stable isn't known, since that turns on an energy that this method can't give. The hybrid ran only on its structures, so a level beside a charge of 0, −1 and −2 isn't settled here either.", "As the Fermi level rises through the gap, the defect's charge seems to go from 0 to −2. (0/−2) isn't settled: at a charge of −1, its hole might trap itself in so polar a crystal, and no distortion that would trap it was calculated. The charge of 0 may not be stable at all, since the state at a charge of −1 may lie lower. No positive state was found to be stable in the gap.", "Counting from the valence-band top, the study from r²SCAN+rVV10's energies, in the same gap, has (0/−2) unsettled at 0.44 eV. Not all of that study's levels are settled.", "At a charge of 0, with two unpaired electrons and 63% of the atoms' spin on four P, its 6 nearest P (at first 2.93 to 3.00 Å away) move about 0.1 Å outwards. At a charge of −2, its 6 nearest P (at first 2.93 to 3.00 Å away) move about 0.15 Å outwards.", "These further numbers aren't settled. By HSE06's own states, at 0 and −2, (0/−2) lies 0.50 eV above the valence-band top.", "The remaining notes are on the crystal's structure and ground state.", "At its size, the gap in r²SCAN+rVV10 is typically 20 to 40% too narrow, by our tests, and can be under half the real one."], "on_the_method": {"known_error": "This sort of defect wasn't checked systematically, but donors' levels deeper than 0.1 eV were 0.3 eV from measured ones on average, and anion vacancies' 0.5 eV."}}, "run_times": {"this_property": ["Our DFT code, r²SCAN single point, 2 runs (12 atoms): 8 s (36 k-points) and 18 s (175 k-points) on 4 vCPUs (AMD EPYC).", "Our DFT code, r²SCAN single point with band energies (12 atoms, 96 k-points, bands at 65 k-points): 12 s on 16 vCPUs (AMD EPYC).", "Our DFT code, r²SCAN single point with band energies, 2 runs (12 atoms, 96 k-points): 12 s (bands at 6 k-points) and 19 s (bands at 22 k-points) on 4 vCPUs (AMD EPYC).", "Our DFT code, HSE06 single point with band energies (12 atoms, 80 k-points, bands at 6 k-points): 1.9 min on 16 vCPUs (Intel Xeon).", "Our DFT code, r²SCAN single point with band energies (12 atoms, 80 k-points, bands at 4 k-points): 12 s on 4 vCPUs (Intel Xeon).", "Our DFT code, r²SCAN DFPT Γ-point phonons, permittivity and Born charges with their ground state (12 atoms, 96 k-points, further k-points of its own for the field's response): 1.7 min on 16 vCPUs (Intel Xeon).", "pydefect, finite-size charge corrections, 11 runs: 2 to 3 s each on 4 vCPUs, summing to 24 s.", "Its runs, timed or not, include those on the perfect crystal, and the semilocal search for the defect's structures."]}}